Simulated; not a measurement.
{"formula": "Rh3B", "space_group": "Imm2", "property": "band gap", "method": {"name": "HSE06, without phonons or spin–orbit coupling", "program": "dft", "known_error": "In our tests HSE06 closed several narrow gaps, of up to 0.3 eV, and an optical one of 0.75 eV. A zero can also be false where the real crystal has a lower symmetry."}, "caution": "The crystal's structure or ground state is in some doubt; see the notes after the results.", "structure": {"cell": {"a": 2.773, "b": 7.572, "c": 4.638}, "sites": [["Rh", "2a", 0, 0, 0], ["Rh", "4d", 0, 0.1865, 0.4869], ["B", "2b", 0, 0.5, 0.1591]], "relaxed_in": "r²SCAN", "starting_structure": "a calculated one from the Alexandria database"}, "values": {"band_gap_eV": 0.0}, "ground_state": {"method": "r²SCAN", "program": "dft", "energy_above_hull_meV_per_atom": 62, "band_gap_eV": 0.0, "magnetic_order": "ferromagnetic", "kind_of_order_is_decided_in_this_method": false}, "notes_on_the_results": {"notes": ["Neither spin has a gap at the Fermi level in HSE06.", "The remaining notes are on the crystal's structure and ground state.", "Another structure of this formula, one built by analogy with a form of Co₃B, in space group Pnma, lies 27 meV per atom below the crystal.", "The magnetic order is undecided, since the lowest states are too close to rank with confidence. DFT often gives a metal weak moments that the real one lacks, so this one's may not be real."]}, "run_times": {"this_property": ["HSE06 single point with band energies (4 atoms, 360 k-points, bands at 8 k-points, spin-polarised): 70 s on 16 vCPUs (Intel Xeon)."]}}